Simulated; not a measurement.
{"formula": "Sr2Rh5As4", "space_group": "Fmmm", "property": "electric field gradients and quadrupole couplings", "method": {"name": "r²SCAN", "program": "dft", "known_error": "In our tests on 74 crystals, 83 quadrupole couplings of various elements lay typically 10% from the measured ones, and within 25% four times in five, though small ones can be far off."}, "notes": ["The gradients are for atoms at rest. Vzz is the tensor's principal value of largest size. A coupling is the size of eQVzz/h, for the isotope's tabulated quadrupole moment Q (Stone, IAEA, INDC(NDS)-0833, 2021). A site's number counts its element's sites in the structure's order."], "caution": "Some of these results are doubtful; see the notes after them.", "values": {"sites": {"Sr": {"Vzz_1e21_V_per_m2": 2.88, "asymmetry": 0.77, "isotope": "87Sr", "quadrupole_coupling_size_MHz": 21.3, "highest_NQR_line_MHz": 3.37}, "Rh1": {"Vzz_1e21_V_per_m2": -4.53, "asymmetry": 0.3}, "Rh2": {"Vzz_1e21_V_per_m2": 5.51, "asymmetry": 0.91}, "Rh3": {"Vzz_1e21_V_per_m2": 2.05, "asymmetry": 0.73}, "As": {"Vzz_1e21_V_per_m2": -10.3, "asymmetry": 0.41, "Vzz_axis": "along c", "isotope": "75As", "quadrupole_coupling_size_MHz": 77.3, "highest_NQR_line_MHz": 39.7}}}, "structure": {"cell": {"a": 5.641, "b": 10.253, "c": 14.544}, "sites": [["Sr", "8i", 0, 0, 0.3668], ["Rh", "4a", 0, 0, 0], ["Rh", "8e", 0.25, 0.25, 0], ["Rh", "8f", 0.25, 0.25, 0.25], ["As", "16m", 0, 0.1627, 0.1263]], "relaxed_in": "r²SCAN", "starting_structure": "a calculated one from the Alexandria database"}, "ground_state": {"method": "r²SCAN", "program": "dft", "energy_above_hull_meV_per_atom": 71, "magnetic_order": "none"}, "notes_on_the_results": {"notes": ["By Löwdin's projections, As's p orbital along the axis of Vzz holds 1.25 electrons, and the two across it 1.13 each on average. These counts move charge from anions to cations, so they compare only between sites with like neighbours, and to about 0.03 electron. In our tests an imbalance of under 0.2 electron followed the gradient poorly.", "At Sr, Rh1, Rh2 and Rh3, a coarser mesh of k-points may change the gradient by up to a quarter, or by 0.04 × 10²¹ V/m² where it is small.", "Where the asymmetry is near 1, Vzz's sign and axis say little."]}, "run_times": {"this_property": ["r²SCAN single point with electric field gradients, 2 runs (11 atoms): 11 s (480 k-points) and 15 s (1,152 k-points) on 16 vCPUs (AMD EPYC).", "r²SCAN single point (11 atoms, 480 k-points): 17 s on 16 vCPUs (AMD EPYC).", "Together these used 11 vCPU-minutes."]}}